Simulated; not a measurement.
{"subject": "Diffusion of one H adatom on Al(111)", "series": ["Adatoms on Al(111), in which the adatom changes", "H adatoms on metals' close-packed faces, in which the substrate's metal changes"], "substrate": "The cell has Al₆₄ and one adatom, in 11.28 × 11.28 Å at 60°, and is 22.4 Å high. It was cut from the fcc crystal (a = 3.990 Å in r²SCAN+rVV10), with close-packed rows along x, and its lowest 32 atoms are held. The clean slab was relaxed in each semilocal method, also from one random shake, which found nothing lower by over 0.02 eV. No other reconstruction was tried, whatever the real face does.", "method": {"r²SCAN+rVV10": "Plane-wave PAW in the DFT code, with a cutoff of 510 eV (the middle of a smooth one), 3 × 3 k-points centred on Γ, Gaussian smearing of 0.15 eV extrapolated to zero, and a dipole correction. Sites and saddles were run without spin, unless a test of each found a lower magnetic state. Each site and saddle is converged to 0.03 eV/Å on DFT's own forces, and each saddle's DFT curvature along its path is negative or nearly zero, unless a doubt says otherwise. Forces had an SCF tolerance of 1e-6 eV an atom, which is looser than the default. Each energy had the default, and the program's search for lower electronic states.", "PBEsol": "Converged in the same way at its own lattice constant (+0.6%), with a cutoff of 510 eV. Its points began at r²SCAN+rVV10's, and it had no search of its own for other sites or paths.", "RPBE": "Converged in the same way at its own lattice constant (+1.9%), with a cutoff of 510 eV. r²SCAN+rVV10's points didn't give its barriers, so it had a search of its own, from those paths.", "search": "The learned potential PET-MAD-S v1.6.0 and then PET-OMat-S v1.0.0, corrected to this case's 12 r²SCAN+rVV10 points, proposed the structures. From 6 unlike places it found 2 sites and traced 2 paths between sites. Exchange with the surface's atoms isn't covered. Every energy here is DFT's, but which sites a saddle joins, and the stability of each point in other directions, rest on that corrected potential.", "left_out": "The energies have no zero-point or thermal part, and no spin–orbit coupling. The cell is neutral, and the surface has no defects but those named."}, "known_errors": ["Against 87 measured barriers on flat faces, mostly of metals, r²SCAN+rVV10's median error is 26% (0.08 eV), more often too high than too low, which misses our mark of 20%. Between cases that share an adatom or a substrate and differ by over 0.1 eV, it has the right order in 169 of 186 pairs, with a mean error of 47% of the mean difference. The measurements have errors too, and those of different laboratories sometimes differ severalfold. On the 67 that all three have, the median errors are 25% in r²SCAN+rVV10, 26% in PBEsol and 19% in RPBE.", "Against 26 measured adsorption energies of metal atoms, nearly all on metals, r²SCAN+rVV10's median error is 26% (0.53 eV; always guessing the measured median gives 15%), and it binds too strongly in 21. That misses our mark of 10%.", "A harder search from other starts, begun on another potential, was made for 24 random cases of this sort. It changed none of 31 barriers by over 0.03 eV, and 2 more had a value in only one of the searches. Rearranged structures are only met by chance, and it met one over 0.1 eV below the usual search's lowest in 1 of those cases. In one its lowest site was 1.6 eV (20%) higher.", "In 15 random cases on flat metals, two more layers with a finer k-mesh and more vacuum changed barriers by a mean of 0.01 eV (2% of their mean size) and at most 0.03 eV, and adsorption energies by a mean of 0.04 eV (1% or less of their mean size) and at most 0.14 eV. In 1 case the larger cell gave no barrier. In one more the two cells' lowest sites were unlike structures, 2.8 eV apart.", "In 11 random cases on flat metals, a wider cell changed barriers by a mean of 0.01 eV (3% of their mean size) and at most 0.07 eV, and adsorption energies by a mean of 0.04 eV (1% of their mean size) and at most 0.11 eV. In one more the two cells' lowest sites were unlike structures, 1.1 eV apart."], "meanings": "An adsorption energy is from the clean slab and the free atom, and is negative where the atom binds. A barrier for hopping is the highest saddle on the lowest route that was found from the adatom's lowest site to a copy of it, less that site's energy. A structure counts as rearranged, and not as a site, if an atom of the slab has left its place, or if the adatom lies over 2 Å below where it would touch the slab from above (by covalent radii).", "energies_eV": {"barrier for hopping, in the easiest direction": {"r²SCAN+rVV10": 0.147, "PBEsol": 0.16, "RPBE": 0.143}, "adsorption energy": {"r²SCAN+rVV10": -2.144, "PBEsol": -2.212, "RPBE": -2.018}}, "agreement_between_methods": ["The barrier for hopping spans 0.017 eV among these 3 methods, or 11% of their mean size.", "The adsorption energy spans 0.194 eV among these 3 methods, or 9% of their mean size.", "They agree on the sign of each energy that more than one of them gives."], "rates_per_second": {"about": "At 25, 100, 250 and 400 °C, for crossing one copy of that saddle from the site that its barrier counts from, by transition-state theory with no tunnelling or recrossing. Every method takes r²SCAN+rVV10's prefactors, which treat the adatom alone, on a held slab, as a quantum harmonic oscillator. The prefactors haven't been checked against measurements, and an error of 0.1 eV in a barrier changes a rate 49-fold at 25 °C and 5.6-fold at 400 °C.", "hopping, in the easiest direction": {"prefactor": "1.5e13, 1.6e13, 1.8e13, 2.0e13 (from vibrations of 19.1, 19.1 and 24.6 THz at the site, and 8.8 and 44.9 THz across the saddle)", "note": "The barrier is under 3 kT from 400 °C in r²SCAN+rVV10, PBEsol and RPBE. The motion is then no longer by separate hops, and the rate is only a scale.", "r²SCAN+rVV10": "4.9e10, 1.7e11, 7.1e11, 1.6e12", "PBEsol": "3.0e10, 1.1e11, 5.3e11, 1.2e12", "RPBE": "5.8e10, 1.9e11, 7.7e11, 1.7e12", "fastest_over_slowest": "1.9, 1.7, 1.5, 1.3"}}, "routes_in_r²SCAN+rVV10": {"barrier for hopping, in the easiest direction": "Routes of this height span the whole plane. On the corrected potential one of them has 2 moves, of 1.9 and 1.9 Å, and advances by (-1.4, 2.4) Å."}, "sites_and_saddles_in_r²SCAN+rVV10": {"lowest site": {"place": "an fcc hollow (above no atom of the second layer)", "nearest_neighbours_A": "3 Al at 1.91", "height_over_the_clean_slab's_outermost_atom_A": 0.89, "most_displaced_atom_of_the_slab": "Al, by 0.06 Å", "adatom's_Hirshfeld_moment_muB": 0.0, "change_in_the_work_function_eV": -0.02, "atoms_around_the_adatom_A": "H 0.00 0.00 0.00; Al 1.46 -0.84 -0.89; Al 0.00 1.69 -0.89; Al -1.46 -0.85 -0.89; Al 0.00 -3.25 -0.88; Al -2.82 1.63 -0.88; Al 2.82 1.63 -0.88; Al 0.00 -1.62 -3.18; Al -1.40 0.81 -3.18; Al 1.40 0.81 -3.18"}, "saddle of the hop": {"energy_over_the_lowest_site_eV": 0.147, "place": "0.5 Å from a bridge", "nearest_neighbours_A": "1 Al at 1.66", "height_over_the_clean_slab's_outermost_atom_A": 1.5, "most_displaced_atom_of_the_slab": "Al, by 0.15 Å", "adatom's_Hirshfeld_moment_muB": 0.0, "change_in_the_work_function_eV": 0.08, "adatom's_rough_share_of_the_motion_along_the_path": 0.91, "atoms_around_the_adatom_A": "H 0.00 0.00 0.00; Al 0.34 0.89 -1.36; Al -1.07 -1.58 -1.48; Al 1.81 -1.63 -1.56; Al -2.52 0.88 -1.53; Al 3.16 0.85 -1.51; Al -1.07 3.30 -1.51; Al -1.04 0.05 -3.76; Al 1.75 3.30 -1.50; Al 1.73 0.05 -3.80"}, "other site 1": {"energy_over_the_lowest_site_eV": 0.03, "place": "the site atop an atom", "nearest_neighbours_A": "1 Al at 1.62", "height_over_the_clean_slab's_outermost_atom_A": 1.93, "most_displaced_atom_of_the_slab": "Al, by 0.32 Å", "adatom's_Hirshfeld_moment_muB": 0.0, "change_in_the_work_function_eV": 0.19, "atoms_around_the_adatom_A": "H 0.00 0.00 0.00; Al 0.00 0.00 -1.62; Al -1.41 -2.46 -1.96; Al -2.83 0.00 -1.96; Al -1.42 2.46 -1.96; Al 1.42 -2.46 -1.96; Al 1.42 2.46 -1.96; Al 2.84 0.00 -1.96"}}, "in_the_other_searches": {"RPBE": {"lowest site": {"place": "the site atop an atom", "nearest_neighbours_A": "1 Al at 1.63", "size_of_the_adatom's_moment_muB": 0.0}, "saddle of the easiest hop": {"place": "0.5 Å from a bridge", "nearest_neighbours_A": "1 Al at 1.68", "size_of_the_adatom's_moment_muB": 0.0}}}, "clean_surface": {"work_function_eV": {"r²SCAN+rVV10": 4.14, "PBEsol": 4.09, "RPBE": 3.94}}, "free_atom": {"moment_muB": {"r²SCAN+rVV10": 1.0, "PBEsol": 1.0, "RPBE": 1.0}}, "run_times": ["r²SCAN+rVV10 relaxation of a bulk metal in the DFT code (1 atoms): 7 s on 8 vCPUs (AMD EPYC).", "r²SCAN+rVV10 relaxation of a clean slab (64 atoms): 74 s on 16 vCPUs (AMD EPYC).", "search for sites and paths on the learned potential PET-MAD-S v1.6.0 (65 atoms): 125 s on 8 vCPUs (AMD EPYC).", "r²SCAN+rVV10 single points that steer the search in the DFT code, 3 runs (65 atoms): 22 to 121 s each on 16 vCPUs (AMD EPYC 9755, Intel Xeon).", "search for sites and paths on the learned potential PET-OMat-S v1.0.0, corrected to the DFT points so far, 6 runs (65 atoms): 51 to 141 s each on 8 vCPUs (AMD EPYC, Intel Xeon).", "r²SCAN+rVV10 points that settle a minimum, and its search for lower states, in the DFT code, 2 runs (65 atoms): 90 to 314 s each on 16 vCPUs (AMD EPYC, Intel Xeon).", "r²SCAN+rVV10 points that settle a saddle, and its search for lower states, in the DFT code (65 atoms): 172 s on 16 vCPUs (Intel Xeon).", "r²SCAN+rVV10 single point of a clean slab, with the search for lower states, in the DFT code (64 atoms): 131 s on 16 vCPUs (AMD EPYC).", "r²SCAN+rVV10 states of a free atom in the DFT code (1 atoms): 43 s on 8 vCPUs (AMD EPYC).", "r²SCAN+rVV10 single points for the adatom's vibrations in the DFT code, 2 runs (65 atoms): 116 to 151 s each on 16 vCPUs (Intel Xeon).", "PBEsol relaxation of a bulk metal in the DFT code (1 atoms): 5 s on 8 vCPUs (AMD EPYC).", "PBEsol relaxation of a clean slab, 2 runs (64 atoms): 7 to 40 s each on 16 vCPUs (AMD EPYC).", "PBEsol single point of a clean slab, with the search for lower states, in the DFT code (64 atoms): 74 s on 16 vCPUs (AMD EPYC).", "PBEsol states of a free atom in the DFT code (1 atoms): 8 s on 8 vCPUs (AMD EPYC).", "PBEsol points that settle a minimum, and its search for lower states, in the DFT code, 2 runs (65 atoms): 65 to 94 s each on 16 vCPUs (AMD EPYC, Intel Xeon 6975P-C).", "PBEsol points that settle a saddle, and its search for lower states, in the DFT code (65 atoms): 80 s on 16 vCPUs (AMD EPYC).", "RPBE relaxation of a bulk metal in the DFT code (1 atoms): 6 s on 8 vCPUs (AMD EPYC).", "RPBE relaxation of a clean slab, 2 runs (64 atoms): 7 to 44 s each on 16 vCPUs (AMD EPYC).", "RPBE single point of a clean slab, with the search for lower states, in the DFT code (64 atoms): 72 s on 16 vCPUs (AMD EPYC).", "RPBE states of a free atom in the DFT code (1 atoms): 10 s on 8 vCPUs (AMD EPYC).", "RPBE points that settle a minimum, and its search for lower states, in the DFT code, 3 runs (65 atoms): 75 to 155 s each on 16 vCPUs (AMD EPYC, Intel Xeon 6975P-C, Intel Xeon Platinum 8488C).", "RPBE points that settle a saddle, and its search for lower states, in the DFT code (65 atoms): 209 s on 16 vCPUs (Intel Xeon).", "RPBE single points that steer the search in the DFT code (65 atoms): 23 s on 16 vCPUs (AMD EPYC)."]}